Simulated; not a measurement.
{"formula": "Cs3AgCa2F9", "space_group": "C2/m", "property": "orbital make-up of the electronic states", "method": {"name": "r²SCAN, with Löwdin's projections of the states", "program": "our DFT code", "known_error": "In our tests on 61 crystals, our DFT code and VASP agreed within 0.05 eV on a centre and 1 point on a share nine times in ten, but another choice of orbitals often changes a share by 10 to 60% of itself, and typically moves a centre by 0.1 eV, or by 0.3 for an early metal's d and 0.7 for a metal's p."}, "notes": ["Our DFT code projects the states on free atoms' orbitals, made orthogonal by Löwdin's method, and our own script averages over energy, so counts and shares are approximate.", "A shell's centre is the mean energy of the middle 80% of its filled states, over all its element's atoms, and its marks are the means around their 10% and 90% points. Its count includes its share of the bonds, so a formally empty shell has one too.", "What a shell has below the lowest energy that is counted, as in the 2s bands of N, O and F, is left out, so its count can be short.", "Energies are from the valence-band top, and states are counted down to −12 eV, or −17 for Cs 5p. A shell may have gaps between its marks, so its centre is a mean and needn't be a level. Weight in a distant band can pull a mark far out, and the centre too.", "The shares of the highest filled and the lowest empty state are means over any states that are degenerate with them. Those within 0.3 eV can differ, since a flatter band nearby can outweigh that state.", "The rest of the states lies in shells that aren't named, such as most elements' outer s, or in no orbital, as between the atoms. Most metals' empty p shells aren't projected on, so their neighbours' counts and shares take in part of that weight.", "The empty d shell of Ca is projected on for the shares, and not for the counts.", "The empty d shell of Cs isn't projected on, so the other atoms' shares take in part of that weight.", "The d shell of Ca is wide enough to take in part of the neighbours' states, so its weight in the filled states can be too high.", "These states are calculated without spin–orbit coupling, which would split Cs 5p.", "The remaining notes are on the crystal's structure and ground state.", "r²SCAN can choose the wrong magnetic order, or give one to a crystal that really has none."], "caution": "The crystal's structure or ground state is in some doubt; see the notes after the results.", "structure": {"cell": {"a": 10.914, "b": 6.42, "c": 7.801, "beta": 91.79}, "sites": [["Cs", "2a", 0, 0, 0], ["Cs", "4i", 0.3364, 0, 0.3385], ["Ag", "2c", 0, 0, 0.5], ["Ca", "4i", 0.331, 0, 0.8344], ["F", "2b", 0, 0.5, 0], ["F", "4e", 0.25, 0.25, 0], ["F", "4i", 0.155, 0, 0.6624], ["F", "8j", 0.0894, 0.2537, 0.3318]], "relaxed_in": "r²SCAN", "starting_structure": "a calculated one from the Alexandria database"}, "values": {"filled_shells": {"Cs 5p": {"electrons_per_atom": 5.9, "centre_eV": -5.94, "lower_mark_eV": -6.2, "upper_mark_eV": -4.7}, "Ag 4d": {"electrons_per_atom": 9.3, "centre_eV": -2.45, "lower_mark_eV": -4.4, "upper_mark_eV": -0.4}, "F 2p": {"electrons_per_atom": 5.8, "centre_eV": -2.43, "lower_mark_eV": -3.9, "upper_mark_eV": -1.6}}, "shares_within_0.3_eV_of_the_valence_band_top_percent": {"Ag 4d": 54, "F 2p": 42, "Ca 3d": 1, "the rest": 2}, "shares_within_0.3_eV_of_the_conduction_band_bottom_percent": {"Ag 4d": 60, "F 2p": 35, "Ca 3d": 1, "the rest": 4}, "shares_of_the_highest_filled_state_percent": {"Ag 4d": 53, "F 2p": 43, "Ca 3d": 1, "the rest": 2}, "shares_of_the_lowest_empty_state_percent": {"Ag 4d": 61, "F 2p": 34, "the rest": 4}, "other_spins_edge_below_the_valence_band_top_eV": 0.37, "other_spins_edge_above_the_conduction_band_bottom_eV": 4.77, "top_and_bottom_have_opposite_spins": false}, "ground_state": {"method": "r²SCAN", "program": "our DFT code", "energy_above_hull_meV_per_atom": 28, "magnetic_order": "ferromagnetic", "kind_of_order_is_decided_in_this_method": false}, "notes_on_the_results": {"notes": ["The highest energy at which Cs 5p holds most of the states is −5.51 eV, and the next band begins 0.70 eV above that.", "The remaining notes are on the crystal's structure and ground state.", "The crystal's relaxation began in space group P-3m1 with 15 atoms in the primitive cell, and didn't keep that symmetry.", "The magnetic order is undecided, since the lowest states are too close to rank with confidence.", "Without a U, the gap in r²SCAN of a compound with moments on an open d shell can be several times too narrow."]}, "run_times": {"this_property": ["Our DFT code, r²SCAN single point with density of states, 2 runs (15 atoms, 144 k-points, 700-point k-mesh for the density of states, spin-polarised): 72 s to 1.9 min each on 16 vCPUs (Intel Xeon).", "Of these, the runs added for the analysis of the shells (methods run: r²SCAN) used 30 vCPU-minutes.", "Of these, the runs added for the analysis of the band edges (methods run: r²SCAN) used 19 vCPU-minutes.", "A calculation may also rest on runs that weren't added for it."]}}